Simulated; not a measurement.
{"formula": "CaSb4O4(SO4)2(OH)2·2H2O", "space_group": "C2/c", "property": "Mössbauer parameters", "of": {"nucleus": "121Sb"}, "method": {"name": "r²SCAN+rVV10", "program": "dft", "known_error": "In our tests its isomer shifts missed 16 measured ones by 0.5 mm/s on average, and its quadrupole couplings missed 83 measured ones of various elements, three of them Sb's, by 10% in the median."}, "notes": ["The parameters are for atoms at rest. Velocities are for the γ ray of 37.13 keV. The coupling is eQVzz, for the ground level's tabulated quadrupole moment Q of −543 mb (Stone, IAEA, INDC(NDS)-0833, 2021). A site's number counts its element's sites in the structure's order.", "The isomer shift is against InSb, from the density at the nucleus by a straight line that is fitted to the measured shifts of 16 sites. In our tests that line put InSb itself at +0.47 mm/s, and not at zero. How well it ranks similar crystals hasn't been tested.", "Spin–orbit coupling is left out, which can move the gradients at and beside Sb. In our tests it moved some heavy elements' by next to nothing, and Bi's in Bi₂Se₃ by over half.", "The remaining notes are on the crystal's structure and ground state.", "The gap in r²SCAN+rVV10 is typically 20 to 30% too narrow, by our tests."], "structure": {"cell": {"a": 24.43, "b": 5.539, "c": 10.154, "beta": 95.03}, "sites": [["Ca", "4e", 0, 0.1894, 0.25], ["Sb", "8f", 0.1838, 0.05, 0.238], ["Sb", "8f", 0.2068, 0.5012, 0.4909], ["H", "8f", 0.0522, 0.4068, 0.6058], ["H", "8f", 0.0545, 0.3421, 0.7577], ["H", "8f", 0.1199, 0.422, 0.2188], ["S", "8f", 0.0788, 0.0194, 0.4779], ["O", "8f", 0.0468, 0.1364, 0.8813], ["O", "8f", 0.0557, 0.4764, 0.6951], ["O", "8f", 0.06, 0.2711, 0.4511], ["O", "8f", 0.0712, 0.0501, 0.1153], ["O", "8f", 0.1389, -0.0013, 0.9609], ["O", "8f", 0.1601, 0.3901, 0.2332], ["O", "8f", 0.2379, 0.1797, 0.3848], ["O", "8f", 0.2385, 0.1818, 0.1113]], "relaxed_in": "r²SCAN+rVV10", "starting_structure": "a measured one from the Crystallography Open Database"}, "values": {"sites": {"Sb1": {"isomer_shift_mm_per_s": -5.08, "quadrupole_coupling_mm_per_s": 18.22, "Vzz_1e21_V_per_m2": -41.6, "asymmetry": 0.13, "Vzz_axis": "at 33° to its shortest bond (to O)"}, "Sb2": {"isomer_shift_mm_per_s": -5.98, "quadrupole_coupling_mm_per_s": 15.34, "Vzz_1e21_V_per_m2": -35.0, "asymmetry": 0.36, "Vzz_axis": "along a"}}, "mean_isomer_shift_mm_per_s": -5.53}, "ground_state": {"method": "r²SCAN+rVV10", "program": "dft", "energy_above_hull_meV_per_atom": 0, "magnetic_order": "none"}, "notes_on_the_results": {"notes": ["By Löwdin's projections, Sb1's valence shell holds 1.74 s and 1.81 p electrons, of which the p orbital along the axis of Vzz holds 0.80 electrons, and the two across it 0.50 each on average; Sb2's valence shell holds 1.76 s and 1.79 p electrons, of which the p orbital along the axis of Vzz holds 0.79 electrons, and the two across it 0.50 each on average. These counts move charge from anions to cations, so they compare only between sites with like neighbours, and to about 0.03 electron. In our tests such counts followed large changes of a gradient, but not always those of about 10%. In a few test crystals an s electron was worth about −19 mm/s of shift, and a p electron +1."]}, "run_times": {"this_property": ["r²SCAN+rVV10 single point with electric field gradients (58 atoms, 60 k-points): 34 s on 16 vCPUs (AMD EPYC).", "r²SCAN+rVV10 single point (58 atoms, 60 k-points): 47 s on 16 vCPUs (AMD EPYC).", "Together these used 22 vCPU-minutes."]}}